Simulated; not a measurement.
{"fragment": "Zn(C2H5)2F", "formula": "ZnC4H10F", "face": "W(110)", "about": "Part of a network of reactions for the thermal atomic layer deposition of W on itself. The slab was cut from the crystal at rev-vdW-DF2's lattice (a = 3.172 Å), and is 6.7 Å thick, with its lowest 50% of atoms held. In rev-vdW-DF2's tests of this slab with Cl, CO and an adatom, a finer k-mesh than the energies' moved an energy of adsorption by up to 0.04 eV (2.1%), a wider cell (where the site was the same) by 0.010 eV (0.5%), and more held layers by 0.02 eV (0.8%), where the percentages are of those energies' mean size.", "method": "Plane-wave PAW DFT. rev-vdW-DF2 made the structures and vibrations, from starts that learned potentials proposed, and r²SCAN+rVV10, optB88-vdW and RPBE are single points on those structures. optB88-vdW is close kin to rev-vdW-DF2, so their agreement shows little, and RPBE has no dispersion, so it binds large fragments too weakly. A star marks what is adsorbed. Each fragment is alone in its cell on a clean face, where a film that grows is crowded and rough. Energies are electronic, with no zero-point energy unless they say so. The slab is W64, with its lowest 32 atoms held, in a cell of 1.14 nm² by 25 Å, with a dipole correction. Its k-mesh is 3×3 for structures and 3×3 for energies, which are extrapolated from a Gaussian smearing of 0.2 eV. Each energy had a search for lower electronic states. rev-vdW-DF2's also tested for a magnet, and the other methods have spin only where it found one. Free molecules and solids were relaxed in rev-vdW-DF2 too, in cells and meshes of their own, and each method has one cutoff for them and the slab. Atoms count as bonded within 1.22 times the sum of their covalent radii plus 0.1 Å, and hollows of different stacking aren't told apart. Wavenumbers are with the slab held still, so by the reduced mass the stretch of a bond to one of its atoms is too low, by up to about half where that atom is much the lighter.", "search": "The learned potential PET-MAD relaxed 112 starts, which were made by docking it at random sites. It then tried 96 changes to the lowest. Another learned potential relaxed 144 more starts. DFT relaxed 6 of the proposed structures.", "known_errors": ["Against 9 binding energies of H, O and small molecules on Ru, Rh and Ir, derived from measurements, the mean absolute error was 0.33 eV (29% of the mean size) in rev-vdW-DF2, 0.49 (43%) in r²SCAN+rVV10, 0.33 (29%) in optB88-vdW and 0.29 (25%) in RPBE. In rev-vdW-DF2, all of them were too strong. RPBE's error is mostly that of NH₃ and two alkanes, which it binds too weakly or not at all. In rev-vdW-DF2, 7 differences between them of over 0.2 eV (0.61 on average) were 25% off, and 100% had the right sign. So rev-vdW-DF2 missed our pass mark (0.2 eV and 25%, with differences under 50% off and 85% right in sign). Trends between faces are barely tested. No measured case had a halogen, a precursor or a large ligand, or was on Mo or a compound.", "In all 26 whole reactions that were checked against tabulated enthalpies (of metal halides, carbonyls and RuO₄), all four methods put the way from the gaseous precursor to the film too far uphill, by a mean 1.6 to 1.9 eV a molecule (47% to 57% of the mean size). Their spread doesn't show this error, and how it's shared among the steps is unknown.", "A random 75 early fragments were searched again, about three times as hard and from another seed. In rev-vdW-DF2 that found a state over 0.1 eV lower (3% of a mean formation energy) in 6 of them, by at most 0.8 eV. The larger ones among them had had about 50 to 65 starts on PET-MAD, where later ones have 112."], "first_starts_that_became_something_else_on_PET-MAD": {"Zn(C2H5)* + C2H5* + F*": 78, "Zn(C2H5)F* + C2H5*": 13, "Zn(C2H5)2* + F*": 10, "ZnF* + 2 C2H5*": 1, "others": 1}, "formation_energy_eV": {"reaction": "Zn(solid) + 4 CH4(g) + HF(g) → Zn(C2H5)2F* + 3.5 H2(g)", "rev-vdW-DF2": 0.94, "r²SCAN+rVV10": 0.87, "optB88-vdW": 0.82, "RPBE": 2.54, "range": "1.72 eV, 133% of their mean size (0.12 eV without RPBE)", "signs": "agree"}, "in_rev-vdW-DF2": {"bonded": "Zn to 3 W; C to 1 W; H to 1 W; F to 1 W", "bonds_to_the_slab_Å": {"Zn1–W(s)": [2.66, 2.79, 2.96], "C9–W(s)": [2.31], "H11–W(s)": [2.03], "F16–W(s)": [1.99]}, "own_bonds_Å": {"Zn1–C2": 1.98, "C2–C5": 1.52, "Zn1–C9": 2.16, "C9–H11": 1.17, "C9–C12": 1.52, "Zn1–F16": 2.25}, "bader_charge_e": -0.81, "bader_charges_e": {"Zn1": 0.57, "C2": -0.25, "C5": 0.03, "C9": -0.41, "C12": 0.03, "F16": -0.7}, "work_function_eV": {"clean": 5.02, "with_it": 4.66}, "d_band_centre_of_the_bonded_atoms_when_clean_eV": 0.0, "largest_move_of_a_slab_atom_Å": 0.2, "wavenumbers_cm-1": "29 44 55 72 78 91 113 132 145 153 202 217 239 248 275 385 454 491 525 616 879 885 924 954 983 992 1109 1126 1187 1199 1320 1350 1353 1401 1408 1424 1424 1437 2218 2847 2911 2922 2932 2937 2965 2983 2991 3001", "poses_and_their_eV_above_it_on_the_structures_mesh": [["Zn to 3 W; C to 1 W; H to 1 W; F to 1 W", 0.0], ["Zn to 3 W; C to 1 W; H to 1 W; F to 1 W", 0.02]], "structure_Å": "Zn1 0.00 0.00 2.27; C2 -1.30 0.12 3.77; H3 -1.99 -0.72 3.69; H4 -0.71 -0.01 4.69; C5 -2.03 1.46 3.76; H6 -2.61 1.60 2.83; H7 -2.75 1.54 4.59; H8 -1.34 2.31 3.84; C9 1.99 -0.81 2.49; H10 1.57 -1.63 3.09; H11 2.75 -1.39 1.83; C12 2.79 0.15 3.37; H13 3.21 0.99 2.79; H14 2.15 0.59 4.16; H15 3.62 -0.36 3.88; F16 0.80 2.09 2.13; W(s) -1.05 -0.81 -0.03; W(s) 1.72 -0.76 0.20; W(s) 0.85 1.88 0.15"}, "doubts": ["Some of these results are doubtful; see the notes after them."], "notes_on_the_results": {"doubts": ["In DFT 2 of its 6 starts didn't stay whole, and the lowest of those became Zn(C2H5)* + C2H5* + F*, so this minimum may be a high and short-lived one, whose energy is no guide to how strongly the face binds it."]}, "run_times": ["a search for a fragment's poses with the learned potential PET-MAD (80 atoms): 1,056 s on 16 vCPUs (Intel Xeon).", "relaxations with a learned potential, and not DFT (80 atoms): 27 s on one shared H100.", "rev-vdW-DF2 relaxation of a slab, 7 runs (64 to 80 atoms): 78 to 1,054 s each on 16 vCPUs (AMD EPYC, Intel Xeon).", "rev-vdW-DF2 single point on a slab, with a search for lower electronic states, 3 runs (64 to 80 atoms): 122 to 452 s each on 16 vCPUs (AMD EPYC, Intel Xeon).", "r²SCAN+rVV10 single point on a slab, with a search for lower electronic states, 2 runs (64 to 80 atoms): 151 to 159 s each on 16 vCPUs (AMD EPYC).", "optB88-vdW single point on a slab, with a search for lower electronic states, 2 runs (64 to 80 atoms): 45 to 82 s each on 16 vCPUs (AMD EPYC).", "RPBE single point on a slab, with a search for lower electronic states, 2 runs (64 to 80 atoms): 29 to 45 s each on 16 vCPUs (AMD EPYC).", "rev-vdW-DF2 force constants of an adsorbate by finite differences in the DFT code, 3 runs (80 atoms): 958 to 1,628 s each on 16 vCPUs (AMD EPYC, Intel Xeon)."]}